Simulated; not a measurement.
{"formula": "NiCrAsO6", "space_group": "P4_2nm", "property": "band gap", "method": {"name": "HSE06, without phonons or spin–orbit coupling", "program": "dft", "known_error": "In our tests on 44 magnetic insulators of 3d metals, HSE06 missed the measured gap, mostly an edge of absorption, by 0.7 eV on average, and was usually too wide."}, "notes": ["The least direct gap is taken within one spin.", "HSE06 can hold up moments and open a false gap in a compound that is really a metal, as many with one d electron or a mixed valence are.", "The remaining notes are on the crystal's structure and ground state.", "r²SCAN+U can choose the wrong magnetic order, or give one to a crystal that really has none."], "caution": "The crystal's structure or ground state is in some doubt; see the notes after the results.", "values": {"band_gap_eV": 0.45, "gap_type": "indirect, but nearly direct", "valence_top_at": "A", "conduction_bottom_at": "Γ", "least_direct_gap_eV": 0.46, "least_direct_gap_at": "A", "sizes_of_the_largest_moments_within_atomic_spheres_μB": {"Cr": 1.7, "Ni": 1.01}}, "structure": {"cell": {"a": 4.389, "c": 8.723}, "sites": [["Ni", "2a", 0, 0, 0], ["Cr", "2a", 0, 0, 0.3324], ["As", "2a", 0, 0, 0.6658], ["O", "4c", 0.1875, 0.1875, 0.5032], ["O", "4c", 0.1988, 0.1988, 0.8233], ["O", "4c", 0.2074, 0.2074, 0.171]], "relaxed_in": "r²SCAN+U (U = 2.4 eV on Ni and 1 eV on Cr)", "starting_structure": "a calculated one from the Alexandria database"}, "ground_state": {"method": "r²SCAN+U", "program": "dft", "energy_above_hull_meV_per_atom": 110, "band_gap_eV": 0.0, "magnetic_order": "ferromagnetic"}, "notes_on_the_results": {"notes": ["Both edges belong to the majority spin.", "The remaining notes are on the crystal's structure and ground state.", "The crystal comes out as a metal with its U, which suits insulators: a U favours moments, and an order of charges or orbitals that would open a gap can be missed."]}, "run_times": {"this_property": ["HSE06 single point with band energies, 3 runs (18 atoms, 108 k-points, spin-polarised): from 3.0 min to 4.3 min (both of those: bands at 12 k-points) on 16 vCPUs (Intel Xeon), summing to 11 min.", "PBEsol+U single point, 6 runs (18 atoms, 18 k-points, spin-polarised): 10 to 20 s each on 4 vCPUs (Intel Xeon), summing to 94 s.", "PBEsol+U search for the lowest filling of the orbitals (18 atoms, 18 k-points, spin-polarised, light settings): 72 s on 4 vCPUs (Intel Xeon).", "Together these used 3.2 vCPU-hours."]}}